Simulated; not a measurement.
{"formula": "Ca6NbO8", "space_group": "Fm-3m", "property": "electric field gradients and quadrupole couplings", "method": {"name": "r²SCAN", "program": "dft", "known_error": "In our tests on 74 crystals, none a known magnet or with a U, 83 quadrupole couplings lay typically 10% from the measured ones, but small ones can be far off, and in four salts with nearly degenerate d orbitals Fe's Mössbauer splittings were mostly 1.6 to 3 times too large."}, "notes": ["The gradients are for atoms at rest. Vzz is the tensor's principal value of largest size. A coupling is the size of eQVzz/h, for the isotope's tabulated quadrupole moment Q (Stone, IAEA, INDC(NDS)-0833, 2021). A site's number counts its element's sites in the structure's order.", "The remaining notes are on the crystal's structure and ground state.", "r²SCAN can choose the wrong magnetic order, or give one to a crystal that really has none."], "caution": "The crystal's structure or ground state is in some doubt; see the notes after the results.", "values": {"sites": {"Ca": {"Vzz_1e21_V_per_m2": 2.65, "asymmetry": 0.55, "isotope": "43Ca", "quadrupole_coupling_size_MHz": 2.62, "highest_NQR_line_MHz": 0.543}, "Nb": {"Vzz_1e21_V_per_m2": 5.43, "asymmetry": 0.0, "isotope": "93Nb", "quadrupole_coupling_size_MHz": 42.0, "highest_NQR_line_MHz": 7.0}, "O1": {"Vzz_1e21_V_per_m2": -0.59, "asymmetry": 0.0, "Vzz_axis": "along ⟨100⟩ (towards a neighbouring Ca)", "isotope": "17O", "quadrupole_coupling_size_MHz": 0.366, "highest_NQR_line_MHz": 0.11}, "O2": {"Vzz_1e21_V_per_m2": -2.23, "asymmetry": 0.58, "Vzz_axis": "along ⟨100⟩", "isotope": "17O", "quadrupole_coupling_size_MHz": 1.38, "highest_NQR_line_MHz": 0.392}}}, "structure": {"cell": {"a": 9.494}, "sites": [["Ca", "24d", 0, 0.25, 0.25], ["Nb", "4a", 0, 0, 0], ["O", "8c", 0.25, 0.25, 0.25], ["O", "24e", 0.2199, 0, 0]], "relaxed_in": "r²SCAN", "starting_structure": "a calculated one from the Alexandria database"}, "ground_state": {"method": "r²SCAN", "program": "dft", "energy_above_hull_meV_per_atom": 53, "magnetic_order": "antiferromagnetic"}, "notes_on_the_results": {"notes": ["By Löwdin's projections, O1's p orbital along the axis of Vzz holds 1.70 electrons, and the two across it 1.69 each on average; O2's p orbital along the axis of Vzz holds 1.71 electrons, and the two across it 1.66 each on average. These counts move charge from anions to cations, so they compare only between sites with like neighbours, and to about 0.03 electron. In our tests an imbalance of under 0.2 electron followed the gradient poorly.", "The structure's symmetry would allow no gradient at O1, but the magnetic order, or a distortion too slight to be shown, breaks that symmetry.", "The gradients are those of the magnetic state, whose order, uneven filling of the orbitals or slight distortion can give a site a gradient or an asymmetry that the structure's symmetry forbids. Where it makes a site's atoms differ, the largest is given. Vzz runs from −2.23 to −0.88 at O2 and from +2.26 to +2.65 at Ca. An NQR line leaves out the hyperfine field of that order, which would split it.", "The remaining notes are on the crystal's structure and ground state.", "In its magnetic order, a distortion strains the crystal by up to 0.6% and shifts atoms by up to 0.06 Å, which is averaged out in the structure that is given.", "Without a U, the gap in r²SCAN of a compound with moments on an open d shell can be several times too narrow."]}, "run_times": {"this_property": ["r²SCAN single point with electric field gradients (30 atoms, 96 k-points, spin-polarised): 13 s on 16 vCPUs (AMD EPYC).", "r²SCAN single point (30 atoms, 96 k-points, spin-polarised): 22 s on 16 vCPUs (AMD EPYC).", "Together these used 9.3 vCPU-minutes."]}}